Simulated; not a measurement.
{"film": "amorphous Ga–Zn oxide (Ga:Zn = 5:1)", "defect": "one H in an oxygen vacancy", "method": "Plane-wave PAW DFT in VASP 6.6.1, with the potentials In_d, Ga_d_GW, Zn, O and H, at 450 eV, in a periodic amorphous cell of about 72 metal atoms, made self-consistent at the one k-point (¼, ¼, ¼). Each run begins with a rough one in PBEsol, which in a charged cell gives a BRMIX warning, as it starts from neutral atoms. Every run is a single point at a structure that r²SCAN relaxed in our DFT code, in a cell that a learned potential had quenched. A defect's structure is a minimum from a search about one site. It needn't be the lowest there, nor its charge the stable one. The cell has one defect for about 100 O, and a uniform background cancels any charge. Its O are matched to the perfect film's by the least movement, which also names any vacant site, and a distance from the defect is from the nearest of that site and its H. r²SCAN and LAK are meta-GGAs, and HSE06 is a screened hybrid. A hyperfine coupling, as ESR or ENDOR sees it, is between the cell's one unpaired electron and a nucleus, with the atoms at rest, scalar relativity and no spin–orbit coupling. It has an isotropic (Fermi contact) part and a dipolar one, and its principal values include both. The core's polarisation is included for O, and left out for the metals. The nuclear g-factors are 5.586 for ¹H, −0.758 for ¹⁷O, 1.231 for ¹¹⁵In, 1.344 for ⁶⁹Ga and 0.350 for ⁶⁷Zn, from PySCF's table. An atom's spin is that within its own sphere, so the atoms' spins add up to less than one, and H's small sphere holds only about 37% of a neutral H atom's. The spread is the share of the atoms over which the spin lies, by the participation ratio of their spins' sizes. The pattern's standard deviation is that in field of all the ESR lines together, resolved splittings included, from the couplings of all the cell's In, Ga and H, taken as those isotopes, over all directions, at a g of 2 and in a much greater field. It isn't one line's width, and where one nucleus gives most of it, ESR may see separate lines. In, Ga and Zn count as bonded to O within 2.65, 2.35 and 2.5 Å, and to H within 2.45, 2.2 and 2.25, and H to O within 1.3.", "film's_making": "The film is modelled by 8 cubic, periodic and stoichiometric cells of 174 atoms, with no surface and no hydrogen of their own. A learned potential cooled each from a melt, at 10 K/ps from 1,900 to 700 K, at no pressure. r²SCAN relaxed the cells to zero pressure, though a cube keeps a shear stress of about 1 GPa, and aged them: it put a vacancy (neutral, and +2) or a proton at each O, or a hydride beside each metal atom, relaxed, undid that and relaxed again, and kept any form that was over 0.04 eV lower with no O–O or metal–metal bond. A wider search can still find lower ones. A sputtered or ALD film isn't made so, and its structure may differ.", "known_errors": "Such a form is almost never the stable one, and many sites have none. Of about 2,100, 99% lay over the mean of the two neighbouring charges in HSE06, and a neutral H atom by 1.7 to 3.2 eV. In eight small radicals in r²SCAN, each element's largest principal values were on average within 3% of those of PySCF with all electrons. In another, whose spin lies in a p orbital of O, r²SCAN's isotropic part there was 50% too large, and HSE06's 4%. At a Zn with spin in its d shell, the core's term that is left out can exceed the isotropic coupling. In six defects' cells in r²SCAN, four k-points moved the largest isotropic coupling by at most 3%, though in three the gap closed, so a larger cell, which wasn't tried, might not hold the electron so. LAK's and HSE06's values are at r²SCAN's structure, and would differ at their own. No second code has repeated a film.", "lab_check": "Against the largest principal values at ten nuclei, of interstitial Zn in ZnSe, H in CaF₂, muonium in MgO and the radicals ZnH, GaO and InO, HSE06's median miss was 5%, with eight within 30%, which passes our bars of 15% and three quarters. r²SCAN's was 5%, and LAK's 6%. But the only Ga and In among them, in GaO and InO, were 46 and 68% too small in HSE06, 30 and 44% in r²SCAN, and 10 and 12% in LAK. We found no measured coupling of a vacancy, or in a film.", "series": "Hyperfine couplings: single H atoms in oxygen vacancies in amorphous Ga–Zn oxide (Ga:Zn = 5:1)", "cell": {"name": "cell 6, site 142", "atoms_with_no_defect": "Ga60 Zn12 O102", "side_Å": 12.78, "film's_density_g/cm³": 5.2}, "charge": "0", "hydrogen_is": "H on metal", "metals_about_the_vacant_site_in_the_perfect_film": "Ga3", "atoms_within_4_Å_of_the_defect_or_described_below,_by_their_numbers_in_this_cell,_xyz_in_Å": "the vacant site: 0.02 -0.24 -1.10; H 173: 0.00 0.00 0.00; Ga 15: 0.65 -1.29 -1.64; Ga 13: -0.72 1.22 -1.46; Ga 8: -0.69 0.66 1.46; O 115: -0.80 2.17 0.21; O 101: -0.73 -2.47 -2.23; O 123: 0.84 -2.56 -0.16; O 127: -0.15 -1.03 2.42; Ga 4: 1.27 -1.79 1.50; O 165: -2.52 0.63 -1.39; O 82: 2.41 -0.41 1.16; O 154: 2.39 -1.16 -2.20; O 132: -2.44 0.01 1.49; O 162: 0.01 2.27 -2.75; O 164: -1.86 -2.70 0.71; Ga 7: -0.98 -3.60 -0.73; O 150: -0.60 1.47 3.20; Ga 11: -2.09 -1.78 2.35; Ga 52: -3.55 0.73 0.24; O 139: 2.58 2.29 1.19; O 98: -1.45 -0.88 -4.41; Ga 9: 3.64 0.83 0.62; Ga 5: -2.10 -2.29 -3.52; O 114: 1.10 0.31 -4.83; O 97: 2.44 2.88 -1.50; Ga 23: 4.12 -2.01 -2.13", "electrons": "one more than O²⁻, OH⁻, H⁻ and H₂ need", "spin's_spread": {"r²SCAN": 0.05, "LAK": 0.05, "HSE06": 0.046}, "atom_with_the_most_spin_in_its_sphere": {"r²SCAN": "Ga 15", "LAK": "Ga 15", "HSE06": "Ga 15"}, "nuclei,_which_are_any_H_and_the_atoms_with_the_most_spin_or_contact_density": [{"nucleus": "¹H of atom 173", "neighbours_(and_how_many_O_each_metal_has)": "Ga at 1.75 Å (4 O), Ga at 2.03 Å (3 O), Ga at 2.19 Å (3 O); nearest O at 2.33 and 2.64 Å", "spin_in_s,_p_and_d": {"r²SCAN": "0.044 0.004 0.000", "LAK": "0.038 0.004 0.000", "HSE06": "0.042 0.004 0.000"}, "isotropic_coupling_MHz": {"r²SCAN": 174, "LAK": 151, "HSE06": 161}, "principal_values_MHz": {"r²SCAN": [163, 164, 196], "LAK": [139, 140, 173], "HSE06": [149, 150, 183]}}, {"nucleus": "⁶⁹Ga of atom 15", "neighbours": "O at 1.83, 1.92 and 1.96 Å; H at 2.19 Å; nearest metal Ga at 2.87 Å", "from_the_defect_Å": 1.34, "in_the_perfect_film": "O at 1.82, 1.87, 1.89 and 1.94 Å; nearest metal Ga at 2.87 Å", "moved_from_there_Å": 0.88, "spin_in_s,_p_and_d": {"r²SCAN": "0.088 0.073 0.009", "LAK": "0.091 0.073 0.008", "HSE06": "0.091 0.076 0.010"}, "isotropic_coupling_MHz": {"r²SCAN": 1740, "LAK": 1788, "HSE06": 1761}, "principal_values_MHz": {"r²SCAN": [1689, 1695, 1837], "LAK": [1732, 1737, 1894], "HSE06": [1708, 1713, 1862]}}, {"nucleus": "⁶⁹Ga of atom 8", "neighbours": "O at 1.87, 1.91, 1.96 and 2.02 Å; H at 1.75 Å; nearest metal Ga at 2.95 Å", "from_the_defect_Å": 1.75, "in_the_perfect_film": "O at 1.83, 1.84, 1.85 and 1.86 Å; nearest metal Ga at 2.92 Å", "moved_from_there_Å": 0.62, "spin_in_s,_p_and_d": {"r²SCAN": "0.041 0.041 0.010", "LAK": "0.041 0.042 0.009", "HSE06": "0.041 0.042 0.011"}, "isotropic_coupling_MHz": {"r²SCAN": 797, "LAK": 768, "HSE06": 779}, "principal_values_MHz": {"r²SCAN": [767, 770, 854], "LAK": [738, 739, 826], "HSE06": [749, 751, 838]}}, {"nucleus": "⁶⁹Ga of atom 13", "neighbours": "O at 1.82, 1.90 and 1.93 Å; H at 2.03 Å; nearest metal Ga at 2.87 Å", "from_the_defect_Å": 1.67, "in_the_perfect_film": "O at 1.80, 1.85, 1.90 and 1.93 Å; nearest metal Ga at 3.19 Å", "moved_from_there_Å": 0.2, "spin_in_s,_p_and_d": {"r²SCAN": "0.032 0.041 0.011", "LAK": "0.031 0.040 0.011", "HSE06": "0.032 0.044 0.012"}, "isotropic_coupling_MHz": {"r²SCAN": 618, "LAK": 599, "HSE06": 612}, "principal_values_MHz": {"r²SCAN": [583, 589, 681], "LAK": [561, 566, 668], "HSE06": [577, 582, 678]}}, {"nucleus": "¹⁷O of atom 162", "neighbours_(and_how_many_O_each_metal_has)": "Ga at 1.81 Å (3 O), Ga at 2.01 Å (5 O), Ga at 2.11 Å (5 O)", "from_the_defect_Å": 3.0, "in_the_perfect_film": "Ga at 1.80 Å (4 O), Ga at 1.97 Å (5 O)", "moved_from_there_Å": 0.11, "spin_in_s,_p_and_d": {"r²SCAN": "0.004 0.051 0.000", "LAK": "0.004 0.056 0.000", "HSE06": "0.004 0.047 0.000"}, "isotropic_coupling_MHz": {"r²SCAN": -33.3, "LAK": -36.0, "HSE06": -30.7}, "principal_values_MHz": {"r²SCAN": [-22.7, -23.3, -53.9], "LAK": [-25.2, -25.8, -57.0], "HSE06": [-20.6, -21.4, -50.0]}}, {"nucleus": "¹⁷O of atom 101", "neighbours_(and_how_many_O_each_metal_has)": "Ga at 1.89 Å (5 O), Ga at 1.89 Å (4 O), Ga at 1.92 Å (3 O)", "from_the_defect_Å": 2.62, "in_the_perfect_film": "Ga at 1.85 Å (4 O), Ga at 1.85 Å (5 O), Ga at 1.87 Å (4 O)", "moved_from_there_Å": 0.4, "spin_in_s,_p_and_d": {"r²SCAN": "0.005 0.046 0.000", "LAK": "0.005 0.050 0.000", "HSE06": "0.005 0.044 0.000"}, "isotropic_coupling_MHz": {"r²SCAN": -46.5, "LAK": -48.6, "HSE06": -44.9}, "principal_values_MHz": {"r²SCAN": [-37.0, -37.2, -65.3], "LAK": [-39.1, -39.3, -67.5], "HSE06": [-35.5, -35.8, -63.3]}}, {"nucleus": "⁶⁹Ga of atom 23", "neighbours": "O at 1.83, 1.83, 1.89 and 1.92 Å; nearest metal Zn at 2.85 Å", "from_the_defect_Å": 4.58, "in_the_perfect_film": "O at 1.82, 1.82, 1.95 and 1.96 Å; nearest metal Zn at 2.86 Å", "moved_from_there_Å": 0.17, "spin_in_s,_p_and_d": {"r²SCAN": "0.004 0.005 0.001", "LAK": "0.004 0.005 0.001", "HSE06": "0.004 0.005 0.001"}, "isotropic_coupling_MHz": {"r²SCAN": 81.6, "LAK": 73.9, "HSE06": 69.7}, "principal_values_MHz": {"r²SCAN": [77.4, 78.0, 89.4], "LAK": [69.5, 70.0, 82.2], "HSE06": [65.7, 66.1, 77.2]}}], "ESR_pattern's_standard_deviation_mT": {"whole": {"r²SCAN": 80.6, "LAK": 81.5, "HSE06": 80.9}, "without_the_nucleus_that_adds_most": {"r²SCAN": 40.6, "LAK": 39.2, "HSE06": 39.9}}, "run_times": ["r²SCAN single point with spin, and hyperfine couplings, in VASP (174 atoms): 1,649 s on 16 vCPUs (AMD EPYC).", "LAK single point with spin, and hyperfine couplings, in VASP (174 atoms): 2,530 s on 16 vCPUs (AMD EPYC).", "HSE06 single point with spin, and hyperfine couplings, in VASP (174 atoms): 4,786 s on 32 vCPUs (AMD EPYC)."]}